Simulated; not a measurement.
{"formula": "RuZn2", "space_group": "I4_1/amd", "property": "Mössbauer parameters", "of": {"nucleus": "99Ru"}, "method": {"name": "r²SCAN", "program": "dft", "known_error": "In our tests its isomer shifts missed 11 measured ones by 0.06 mm/s on average, of a range of 1.9."}, "notes": ["The parameters are for atoms at rest. Velocities are for the γ ray of 89.4 keV. The coupling is eQVzz, for the excited level's tabulated quadrupole moment Q of +231 mb (Stone, IAEA, INDC(NDS)-0833, 2021).", "The hyperfine field rests on the calculated magnetic order, leaves out its orbital and dipolar parts, which can be as large, and isn't given as a value. In our tests on two oxides, with parallel spins, it was 0.9 and 2.9 times the measured one.", "The isomer shift is against Ru metal, from the density at the nucleus by a straight line that is fitted to the measured shifts of 11 sites. Four of those are complex ions, which we calculated in salts of our own choice. We haven't compared this nucleus's calculated couplings with measured ones.", "The gradients are those of the magnetic state, whose order, uneven filling of the orbitals or slight distortion can give a site a gradient or an asymmetry that the structure's symmetry forbids.", "The remaining notes are on the crystal's structure and ground state.", "r²SCAN can give a metal moments that are too large, or that the real one lacks, and can choose the wrong order."], "caution": "The crystal's structure or ground state is in some doubt; see the notes after the results.", "structure": {"origin_choice": 2, "cell": {"a": 3.734, "c": 23.539}, "sites": [["Ru", "8e", 0, 0.25, 0.2984], ["Zn", "8e", 0, 0.25, 0.1249], ["Zn", "8e", 0, 0.25, 0.7871]], "relaxed_in": "r²SCAN", "starting_structure": "a calculated one from the Alexandria database"}, "values": {"sites": {"Ru": {"isomer_shift_mm_per_s": -0.6, "quadrupole_coupling_mm_per_s": 0.18, "Vzz_1e21_V_per_m2": 2.37, "asymmetry": 0.6, "Vzz_axis": "at right angles to c", "contact_hyperfine_field_T": null}}}, "ground_state": {"method": "r²SCAN", "program": "dft", "energy_above_hull_meV_per_atom": 62, "magnetic_order": "ferromagnetic"}, "notes_on_the_results": {"notes": ["At Ru the calculation gives a contact hyperfine field of −6.6 T, counted as positive along the crystal's net spin moment.", "By Löwdin's projections, Ru's d orbitals hold 7.88 electrons, and dxy + dx²−y² − (dxz + dyz)/2 − dz² is +0.11, with z along the axis of Vzz. These counts move charge from anions to cations, so they compare only between sites with like neighbours, and to about 0.03 electron. A positive imbalance makes Vzz more positive, but uneven p orbitals, which aren't counted, often outweigh it.", "The remaining notes are on the crystal's structure and ground state.", "The ground state leaves out spin–orbit coupling, which is strong on Ru, and can change or remove the moments, and with them the order and any gap."]}, "run_times": {"this_property": ["r²SCAN single point with electric field gradients, 2 runs (12 atoms, spin-polarised): 32 s (675 k-points) and 1.9 min (1,152 k-points) on 16 vCPUs (Intel Xeon).", "r²SCAN single point (12 atoms, 675 k-points, spin-polarised): 44 s on 16 vCPUs (Intel Xeon).", "Together these used 51 vCPU-minutes."]}}